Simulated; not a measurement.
{"formula": "Cu2IrIn", "space_group": "P4/mmm", "property": "plasma frequency and Fermi velocity", "method": {"name": "r²SCAN", "program": "The DFT code and BoltzTraP2 26.3.1", "known_error": "In our tests on 28 metals, its plasma frequencies missed the measured ones by 13% in the median and were mostly too high, most of all in the magnets Fe and FeSn, at 1.7 and 2.6 times the measured."}, "notes": ["BoltzTraP2 interpolated the bands from 320 irreducible k-points. The sums over the Fermi surface are at 300 K, without spin–orbit coupling. The plasma frequency is Drude's, unscreened. All electrons are taken to have one mean free path λ, which isn't calculated. Correlations that make electrons heavier are left out."], "structure": {"cell": {"a": 3.846, "c": 3.864}, "sites": [["Cu", "2e", 0, 0.5, 0.5], ["Ir", "1a", 0, 0, 0], ["In", "1c", 0.5, 0.5, 0]], "relaxed_in": "r²SCAN", "starting_structure": "a calculated one from the Alexandria database"}, "values": {"plasma_frequency_eV": 5.42, "rms_fermi_velocity_1e5_m_per_s": 7.58, "resistivity_times_mean_free_path_1e-16_ohm_m2": 13.4, "lowest_plasma_frequency_eV": 3.75, "highest_plasma_frequency_eV": 6.08, "resistivity_times_mean_free_path_along_best_axis_1e-16_ohm_m2": 10.8, "resistivity_times_mean_free_path_along_worst_axis_1e-16_ohm_m2": 25.1}, "ground_state": {"method": "r²SCAN", "program": "dft", "energy_above_hull_meV_per_atom": 56, "magnetic_order": "none"}, "notes_on_the_results": {"notes": ["The plasma frequency is 6.08 eV in the ab plane and 3.75 along c, with a root mean square of 5.42. On their own k-mesh, these sums have 0.28 states per eV and atom at the Fermi level.", "The resistivity times λ is 10.8 × 10⁻¹⁶ Ω m² in the ab plane and 25.1 along c, with a harmonic mean of 13.4."]}, "run_times": {"this_property": ["r²SCAN single point with band energies, 3 runs (4 atoms, 686 k-points): from 8 s (bands at 135 k-points) to 14 s (bands at 320 k-points) on 4 vCPUs (AMD EPYC), summing to 32 s.", "BoltzTraP2, band interpolation and Boltzmann transport, 2 runs (4 atoms, 5 bands): 15 s (320 irreducible k-points) and 16 s (135 irreducible k-points) on 4 vCPUs (Intel Xeon).", "Together these used 4.2 vCPU-minutes."]}}